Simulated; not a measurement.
{"formula": "Y4CoSe2S", "space_group": "P2/m", "property": "Bader charges", "method": {"name": "r²SCAN, with Bader's analysis of the density", "program": "our DFT code", "known_error": "In our tests on over 100 crystals, our DFT code's and VASP's mean charges of an element differed by 0.01 e in the median, and by about 0.3 e at most, in perchlorates, where our DFT code's match a calculation with all the electrons."}, "notes": ["Sites are numbered by element in the order of the structure's list, and are given only where an element's atoms differ by 0.05 e or more.", "A Bader charge is not an oxidation state: in a salt it's usually smaller, and in an alloy it also counts how the atoms share the space.", "Our own script averages the atoms' charges, and gives any maximum of the density on a bond between two like atoms of a non-metal or metalloid to those atoms.", "Electrons between the atoms, as in an electride, count as an atom's unless the density has a maximum there.", "The remaining notes are on the crystal's structure and ground state.", "r²SCAN can give a metal moments that are too large, or that the real one lacks, and can choose the wrong order."], "caution": "The crystal's structure or ground state is in some doubt; see the notes after the results.", "structure": {"cell": {"a": 7.038, "b": 3.898, "c": 7.123, "beta": 107.66}, "sites": [["Y", "2m", 0.2382, 0, 0.7762], ["Y", "2n", 0.2369, 0.5, 0.2312], ["Co", "1a", 0, 0, 0], ["Se", "1f", 0, 0.5, 0.5], ["Se", "1g", 0.5, 0, 0.5], ["S", "1e", 0.5, 0.5, 0]], "relaxed_in": "r²SCAN", "starting_structure": "a calculated one from the Alexandria database"}, "values": {"mean_charges_e": {"Y": 1.68, "Co": -2.15, "Se": -1.49, "S": -1.6}, "charges_of_unlike_sites_e": {"Se1": -1.52, "Se2": -1.46}, "mean_basin_volumes_Å3": {"Y": 16.2, "Co": 29.7, "Se": 31.9, "S": 28.0}}, "ground_state": {"method": "r²SCAN", "program": "our DFT code", "energy_above_hull_meV_per_atom": 55, "magnetic_order": "antiferromagnetic"}, "notes_on_the_results": {"notes": ["The remaining notes are on the crystal's structure and ground state.", "Against the structure on which the magnetic orders were first compared, the lowest one's relaxation strains the crystal by up to 1.8% and shifts atoms by up to 0.13 Å."]}, "run_times": {"this_property": ["Our DFT code, r²SCAN single point with Bader charges (16 atoms, 240 k-points, spin-polarised): 60 s on 16 vCPUs (AMD EPYC)."]}}